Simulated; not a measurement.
{"formula": "Gd2Mo2O7", "space_group": "I4_1/a", "property": "thermal expansion", "method": {"name": "the quasi-harmonic approximation to first order (Grüneisen's relation), by finite displacements in r²SCAN+U", "program": "The DFT code for the forces and stresses, with our own scripts for the phonons and their sums", "known_error": "In our test of r²SCAN on 31 insulators without moments, mostly simple and all bonded in three dimensions, the mean coefficient near 300 K was typically 9% from the measured one, and nine in ten were within 20%, while the seven whose axes were compared, all uniaxial, were typically 1 × 10⁻⁶/K off along an axis and 4 at worst, which a crystal that expands more may exceed."}, "notes": ["The phonons are frozen waves at one special wavevector, in a supercell of 44 atoms, with the crystal pulled and pushed by up to 0.8%.", "The modes and the stiffness are kept as at 0 K, so above 300 K a real crystal's coefficient usually rises further than these do.", "The full quasi-harmonic approximation, which lets the crystal soften as it swells, tends to overshoot in insulators. Here the full approximation takes each frequency as a straight line in the strain. In our test on seven cubic crystals, a fifth to a third of its rise over the first-order value came from that simplification.", "The listed modes are at the volume of 0 K, and their Grüneisen parameters are for pressure from all sides. A single mode's is less sure than a group's, above all at a low frequency.", "Left out are defects, melting and other changes of phase, and any anharmonicity beyond the modes' shift with strain.", "The spins are held in their order of 0 K at every temperature, so the change of volume as that order is lost, as in Invar, is left out too, as is their heat capacity.", "Heat's excitation of an ion's low-lying d or f levels isn't calculated, so where such levels are unequally filled the axes can be far off.", "A mean coefficient is over the directions, and at one temperature unless a range is named. The bulk moduli are Reuss's bound. Those at 0 and 300 K are the static lattice's at those temperatures' volumes, so they have only the softening that comes from swelling. The modes are grouped by frequency, and their Grüneisen parameters are weighted by heat capacity. Those, the thermal pressures and any compliances are at the volume of 0 K with zero-point motion, and the mean coefficient is the thermal pressure over three times the modulus there.", "Wavevectors q are in the reciprocal axes of the conventional cell.", "The remaining notes are on the crystal's structure and ground state.", "The gap in r²SCAN+U may be too narrow, but a U on Mo or W can also open a gap in a crystal that is really a metal.", "r²SCAN+U can choose the wrong magnetic order, or give one to a crystal that really has none.", "With a U, an order of the d orbitals can distort a crystal far more than it really does."], "values": {"mean_linear_expansion_at_300_K_1e-6_per_K": 9.2, "expansion_by_axis_at_300_K_1e-6_per_K": {"a": 8.3, "b": 8.3, "c": 10.9}, "thermal_pressure_by_axis_at_300_K_MPa_per_K": {"a": 5.1, "b": 5.1, "c": 5.5}, "compliances_at_0_K_per_TPa": {"S11 + S12": 2.97, "S13": -1.25, "S33": 4.3}, "mean_linear_expansion_by_temperature_1e-6_per_K": {"100 K": 5.4, "200 K": 7.9, "300 K": 9.2, "400 K": 9.8, "500 K": 10.2, "700 K": 10.5, "1000 K": 10.7, "1300 K": 10.8}, "mean_linear_expansion_from_300_to_1000_K_1e-6_per_K": 10.3, "fully_quasi_harmonic_expansion_at_300_K_1e-6_per_K": 9.9, "mean_gruneisen_parameter_at_300_K": 2.03, "mean_frequency_by_third_of_the_modes_cm-1": {"lowest": 130, "middle": 309, "highest": 545}, "gruneisen_parameter_by_third_of_the_modes": {"lowest": 3.0, "middle": 1.4, "highest": 1.4}, "part_of_mean_expansion_by_third_of_the_modes_1e-6_per_K": {"lowest": 5.4, "middle": 2.2, "highest": 1.6}, "thermal_pressure_at_300_K_MPa_per_K": 5.2, "zero_point_swelling_percent_of_volume": 0.61, "volume_at_300_K_Å3_per_atom": 12.85, "density_at_300_K_g_per_cm3": 7.26, "static_bulk_modulus_GPa": 194, "bulk_modulus_at_0_K_GPa": 190, "bulk_modulus_at_300_K_GPa": 186, "heat_capacity_at_constant_pressure_at_300_K_J_per_K_mol_atoms": 20.1, "specific_heat_at_300_K_J_per_g_K": 0.358, "calculated_wavevectors": [{"at": "q = (1/2, 0, 1/2)", "modes_as_cm-1_and_gruneisen_parameter": [[48, 12.0], [56, 6.0], [60, 7.5], [64, 3.4], [77, 1.8], [81, 4.5], [96, 3.1], [113, 2.7], [116, 2.3], [118, 2.8], [121, 2.0], [129, 1.3], [146, 1.7], [152, 1.6], [163, 0.9], [168, 2.1], [178, 2.12], [181, 0.74], [186, 1.51], [195, 1.72], [203, 2.16], [212, 1.08], [221, 0.89], [224, 0.68], [232, 0.87], [247, 1.76], [253, 1.71], [267, 1.77], [270, 1.65], [276, 1.5], [284, 1.42], [298, 1.28], [299, 1.63], [314, 0.64], [318, 1.49], [325, 1.42], [326, 1.38], [345, 1.47], [359, 1.62], [374, 1.27], [375, 1.44], [383, 1.41], [398, 1.44], [405, 1.4], [412, 1.48], [412, 1.2], [413, 1.48], [420, 1.49], [425, 1.34], [437, 1.37], [489, 1.91], [491, 1.91], [525, 1.31], [541, 1.27], [547, 1.22], [557, 1.58], [560, 1.21], [577, 1.61], [584, 1.65], [588, 1.64], [589, 1.52], [597, 1.46], [654, 1.15], [720, 1.19], [722, 1.16], [722, 1.17]]}]}, "measured": ["Measured on Gd2Mo2O7 (Fd-3m): bulk modulus 151.8 GPa (powder, 295 K, synchrotron XRD in a diamond anvil cell)."], "structure": {"origin_choice": 2, "cell": {"a": 7.346, "c": 10.361}, "sites": [["Gd", "8c", 0, 0, 0], ["Mo", "8d", 0, 0, 0.5], ["O", "4a", 0, 0.25, 0.125], ["O", "8e", 0, 0.25, 0.4153], ["O", "16f", 0.2086, 0.0366, 0.6328]], "relaxed_in": "r²SCAN+U (U = 2.7 eV on Mo)", "starting_structure": "a calculated one from the Materials Project"}, "ground_state": {"method": "r²SCAN+U", "program": "dft", "energy_above_hull_meV_per_atom": 0, "magnetic_order": "ferromagnetic"}, "notes_on_the_results": {"notes": ["As a check, another set that samples the zone more coarsely (one special wavevector, in a supercell of 44 atoms) gives a mean coefficient of 9.3 × 10⁻⁶/K and a mean Grüneisen parameter of 2.05, both at 300 K. Along an axis the two sets' coefficients differ by up to 0.1 × 10⁻⁶/K. Both sets were chosen from the lattice alone, since none of the learned potentials could guide the choice.", "In the coarser set of wavevectors, the Grüneisen parameters of the groups of modes differ by up to 0.03, and their mean frequencies by up to 1%.", "No mode at these wavevectors has a negative Grüneisen parameter.", "In DFT the crystal has no imaginary mode at the wavevectors that were calculated for these numbers, at the volume that it has at rest. But in the learned potential PET-OMat, which relaxes the structure in place of DFT, the crystal has an imaginary mode of 53i cm⁻¹ at rest or under a slight strain. None of the distortions that DFT tried, which a separate search in learned potentials chose and which were frozen in with nothing relaxed, lowers its energy by as much as 0.3 meV per atom. If it has a very soft mode after all, so few wavevectors miss what that adds.", "A separate calculation of its harmonic spectrum, by frozen waves, found no imaginary mode at its own wavevectors.", "The remaining notes are on the crystal's structure and ground state.", "The crystal's relaxation began in space group Fd-3m with 22 atoms in the primitive cell, and didn't keep that symmetry."]}, "run_times": {"this_property": ["The learned potential PET-OMat, relaxation, and quasi-harmonic phonons in supercells (22-atom unit cell): 4.9 min on 4 vCPUs (AMD EPYC).", "The learned potential PET-OMat, search for soft phonons and shears in small supercells, with nothing relaxed (22-atom unit cell, 4 irreducible q-points): 47 s on 4 vCPUs (AMD EPYC).", "The learned potential PET-MAD, search for soft phonons and shears in small supercells, with nothing relaxed (22-atom unit cell, 4 irreducible q-points): 88 s on 4 vCPUs (AMD EPYC).", "r²SCAN+U single point, 229 runs (spin-polarised): from 23 s (22 atoms, 5×5×5 k-mesh) to 12 min (44 atoms, 108 k-points) on 16 vCPUs, summing to 22 h.", "Together these used 360 vCPU-hours."]}}